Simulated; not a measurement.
{"formula": "CsGeTaS5", "space_group": "P-1", "property": "Seebeck coefficient against doping and temperature", "of": {"carriers": "electrons"}, "method": {"name": "Boltzmann equation at a constant relaxation time, on r²SCAN's bands with spin–orbit coupling and without rVV10", "program": "The DFT code and BoltzTraP2 26.3.1", "known_error": "In our only tests with gaps over 1 eV in r²SCAN, on three oxides and TiCoSb, whose gaps reach 2.2 eV, it fell short of all 14 measured coefficients, typically by a third. Our checks add no k-points between the lines that a note describes, so a value can occasionally be off by several times what they show, above all where many bands cross near an edge, as in a supercell."}, "notes": ["Each mass is that of one parabolic band with as many electrons and the same conductivity or Seebeck coefficient. Those are of the electrons alone, and count the undoped crystal's own among them.", "While one sign of carrier conducts, the coefficient depends on how the relaxation time changes with energy, and not on its length. The second set of values has scattering in proportion to the density of states, which in doped crystals missed measurements by more, nearly always falling short, and sometimes had the wrong sign.", "The highest power factor is sought among the dopings of 10¹⁷ to 10²¹ per cm³ that give the coefficient the carriers' own sign, and leave the Fermi level within 0.5 eV of the gap.", "Doping only moves the Fermi level in the static crystal's bands, which is crude at 10²¹ per cm³. Phonon drag and polarons are left out, and whether the crystal can be so doped or so heated isn't calculated.", "The remaining notes are on the crystal's structure and ground state.", "The gap in r²SCAN+rVV10 is typically 20 to 30% too narrow, by our tests."], "caution": "Some of these results are doubtful; see the notes after them.", "values": {"net_doping_per_cm3": [1e+18, 1e+19, 1e+20, 1e+21], "seebeck_coefficient_microvolt_per_K": {"300 K": [-533, -335, -142, -21], "600 K": [-603, -404, -209, -40], "900 K": [-626, -442, -245, -54]}, "seebeck_coefficient_with_scattering_by_density_of_states_microvolt_per_K": {"300 K": [-516, -318, -123, -37], "600 K": [-578, -380, -184, -49], "900 K": [-615, -422, -226, -59]}, "seebeck_coefficient_by_axis_microvolt_per_K": {"best conducting": {"300 K": [-535, -337, -145, -23], "600 K": [-607, -409, -214, -42], "900 K": [-638, -447, -250, -57]}, "second": {"300 K": [-519, -320, -124, 23], "600 K": [-569, -371, -171, 21], "900 K": [-561, -396, -196, 9]}, "third": {"300 K": [-466, -270, -95, -48], "600 K": [-560, -365, -182, -123], "900 K": [792, -377, -297, -257]}}, "conductivity_over_relaxation_time_1e18_per_ohm_m_s": {"300 K": [0.048, 0.48, 4.6, 32], "600 K": [0.043, 0.43, 4.2, 30], "900 K": [0.041, 0.39, 3.8, 28]}, "conductivity_over_relaxation_time_by_axis_1e18_per_ohm_m_s": {"best conducting": {"300 K": [0.12, 1.2, 12, 93], "600 K": [0.12, 1.1, 11, 87], "900 K": [0.11, 1.1, 10, 81]}, "second": {"300 K": [0.02, 0.2, 1.8, 3.9], "600 K": [0.015, 0.15, 1.3, 3.8], "900 K": [0.012, 0.11, 1.0, 3.5]}, "third": {"300 K": [0.00011, 0.0011, 0.0068, 0.032], "600 K": [6.4e-05, 0.00063, 0.0053, 0.041], "900 K": [0.00038, 0.00057, 0.0051, 0.065]}}, "undoped_seebeck_coefficient_microvolt_per_K": {"600 K": -721, "900 K": -530}, "undoped_seebeck_coefficient_with_scattering_by_density_of_states_microvolt_per_K": {"600 K": -1023, "900 K": -714}, "undoped_seebeck_coefficient_by_axis_microvolt_per_K": {"best conducting": {"600 K": -1000, "900 K": -694}, "second": {"600 K": -9, "900 K": -29}, "third": {"600 K": 816, "900 K": 690}}, "undoped_conductivity_over_relaxation_time_1e18_per_ohm_m_s": {"600 K": 0.0001, "900 K": 0.0091}, "undoped_conductivity_over_relaxation_time_by_axis_1e18_per_ohm_m_s": {"best conducting": {"600 K": 0.00024, "900 K": 0.022}, "second": {"600 K": 4.8e-05, "900 K": 0.0035}, "third": {"600 K": 2.2e-05, "900 K": 0.0015}}, "undoped_carriers_of_each_sign_per_cm3": {"600 K": 2000000000000000.0, "900 K": 2e+17}, "fermi_level_above_the_conduction_band_bottom_eV": {"300 K": [-0.1, -0.04, 0.03, 0.26], "600 K": [-0.25, -0.13, 0.0, 0.26], "900 K": [-0.42, -0.24, -0.05, 0.26]}, "conductivity_mass_in_electron_masses": {"300 K": [0.58, 0.59, 0.61, 0.87], "600 K": [0.65, 0.65, 0.67, 0.93], "900 K": [0.72, 0.72, 0.74, 1.0]}, "seebeck_mass_in_electron_masses": {"300 K": [1.4, 1.3, 1.2, 0.71], "600 K": [1.2, 1.2, 1.1, 0.66], "900 K": [1.0, 1.0, 1.0, 0.61]}, "highest_power_factor_over_relaxation_time_1e10_W_per_m_K2_s": {"300 K": 9.6, "600 K": 19, "900 K": 26}, "doping_at_that_power_factor_per_cm3": {"300 K": 7e+19, "600 K": 2e+20, "900 K": 2e+20}, "seebeck_coefficient_at_that_power_factor_microvolt_per_K": {"300 K": -167, "600 K": -166, "900 K": -177}, "gap_of_these_bands_eV": 1.23}, "structure": {"cell": {"a": 7.036, "b": 7.181, "c": 9.189, "alpha": 69.43, "beta": 77.63, "gamma": 74.09}, "sites": [["Cs", "2i", 0.0921, 0.3666, 0.3175], ["Ge", "2i", 0.4786, 0.7036, 0.3749], ["Ta", "2i", 0.2606, 0.9712, 0.9949], ["S", "2i", 0.0671, 0.7736, 0.9663], ["S", "2i", 0.1918, 0.8695, 0.2897], ["S", "2i", 0.2832, 0.1265, 0.7054], ["S", "2i", 0.4261, 0.6162, 0.6396], ["S", "2i", 0.4268, 0.2467, 0.9945]], "relaxed_in": "r²SCAN+rVV10", "starting_structure": "a calculated one from the Materials Project"}, "ground_state": {"method": "r²SCAN+rVV10", "program": "dft", "energy_above_hull_meV_per_atom": 0, "magnetic_order": "none"}, "notes_on_the_results": {"notes": ["The undoped crystal's own electrons and holes change the coefficient by 10 μV/K or more up to 10¹⁸ per cm³ at 900 K, and the second set's often at heavier doping and lower temperature too. Those values hang on the gap, and on giving electrons and holes the same relaxation time. r²SCAN usually makes a gap too narrow. HSE06 gives these bands a gap of 1.70 eV.", "The bands have a gap of 1.23 eV, against a gap of 1.23 eV without spin–orbit coupling.", "Within 0.3 eV of their bottom, the conduction bands have minima at Γ (one valley).", "The sums count the calculated bands' states within 1.2 eV of the band edges, with BoltzTraP2's limit on the Fermi function's argument (fd._FD_XMAX) set to 60. For the second set, our script finds the mean squared velocity at each energy in bins of 0.005 meV, on up to eight randomly shifted k-meshes.", "BoltzTraP2 interpolated the bands from 1,458 k-points that symmetry leaves distinct, and misses further points near the edges by about 1 meV. The crystal's lattice planes lie up to 8.5 Å apart, so each k-point near a band edge was put on a line of 16 across the zone, at right angles to those planes. As a check, the sums were repeated with lines of half as many, and with a Fourier series that is smoother from one line to the next, each time with other random shifts. That changes the given tables of Seebeck coefficients and conductivities by 4% or less, with a coefficient's size taken as at least 86 μV/K and at most 500.", "The undoped values hang on the gap, and the coefficient above all on the assumption that electrons and holes have the same relaxation time. At 600 K they hold only for a perfect crystal, since a real one's defects can outnumber so few carriers. At 300 K so few carriers cross the gap that they aren't given.", "The values without an axis are for grains of all orientations side by side. In so low a symmetry the axes are the conductivity's principal ones, which are found anew at each doping and temperature. It can conduct under 5% as well along the second and along the third as it does at best, so the coefficient there is of little use, and a few carriers of the other sign can set it."]}, "run_times": {"this_property": ["r²SCAN single point (16 atoms, 24 k-points): 12 s on 4 vCPUs (AMD EPYC).", "r²SCAN single point (16 atoms, 112 k-points): 14 s on 16 vCPUs (AMD EPYC).", "r²SCAN single point with band energies, 2 runs (16 atoms, 24 k-points): 8 s (bands at 22 k-points) and 11 s (bands at 105 k-points) on 16 vCPUs (AMD EPYC).", "r²SCAN single point with band energies (16 atoms, 24 k-points, bands at 15 k-points): 14 s on 4 vCPUs (AMD EPYC).", "r²SCAN+SOC single point with band energies, 3 runs (16 atoms, 24 k-points): from 50 s (bands at 58 k-points) to 1.9 min (bands at 178 k-points) on 16 vCPUs (Intel Xeon), summing to 4.6 min.", "r²SCAN+SOC single point with band energies, 5 runs (16 atoms, 24 k-points): from 89 s to 7.4 min (both of those: bands at 221 k-points) on 16 vCPUs (Intel Xeon), summing to 17 min.", "BoltzTraP2, band interpolation and Boltzmann transport, 3 runs (16 atoms, 14 bands): from 27 s (730 irreducible k-points) to 36 s (1,458 irreducible k-points) on 4 vCPUs (AMD EPYC), summing to 97 s.", "BoltzTraP2, band interpolation and search for valleys (16 atoms, 14 bands, 362 irreducible k-points): 3 s on 4 vCPUs (AMD EPYC).", "Together these used 6.1 vCPU-hours."]}}